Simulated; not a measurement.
{"material": "amorphous Ge₂₈Te₆₀Se₁₂", "nominal_atomic_percent": {"Ge": 28.0, "Se": 12.0, "Te": 60.0}, "how_its_cells_were_made": "A learned potential (a NEP) cooled 6 melts of about 100 atoms (starting temperature 1200 K) at 0.7 K/ps, under 0.3 GPa, and another, PET-MAD, annealed them. VASP, in r²SCAN+rVV10 without spin, then relaxed each glass's atoms and volume at 0 K. The melts were cooled under a load, which was chosen to bring six trial glasses near their measured densities. So fast a quench leaves more disorder than a real glass has, and the composition may really crystallise or unmix.", "cell": "Number 2 of 6. One cell's values scatter about the glass's.", "atoms_in_the_cell": {"Ge": 28, "Se": 12, "Te": 60}, "structure": {"method": "A learned potential's quench, last relaxed in r²SCAN+rVV10 by our DFT code.", "cubic_cell_side_angstrom": 15.081, "positions_angstrom": {"Ge": [[9.14, 6.24, 8.84], [11.74, 11.44, 11.08], [11.63, 12.19, 14.87], [14.85, 13.2, 10.03], [0.04, 2.21, 11.4], [6.5, 4.85, 13.76], [7.93, 8.27, 6.75], [1.98, 6.04, 7.82], [11.95, 7.94, 10.24], [10.2, 2.63, 8.37], [1.66, 14.06, 3.8], [11.17, 0.34, 5.73], [8.94, 9.34, 1.32], [1.54, 2.66, 3.3], [10.29, 6.77, 14.96], [0.66, 6.82, 4.01], [4.9, 1.42, 3.07], [6.21, 4.29, 6.17], [10.2, 3.03, 0.5], [5.27, 12.29, 8.79], [5.3, 8.05, 13.42], [1.22, 1.33, 0.13], [2.11, 11.53, 7.28], [13.66, 10.37, 12.24], [8.45, 2.01, 3.87], [7.18, 5.39, 3.11], [14.66, 10.26, 4.79], [3.68, 4.49, 11.11]], "Se": [[9.34, 8.79, 14.09], [10.37, 9.7, 10.21], [8.52, 4.14, 4.97], [0.49, 3.0, 13.6], [7.5, 7.95, 9.08], [0.09, 10.28, 7.13], [10.6, 6.06, 10.7], [13.36, 8.0, 12.16], [9.39, 0.66, 7.28], [10.69, 1.29, 3.56], [4.75, 13.73, 6.92], [6.5, 6.54, 12.01]], "Te": [[5.56, 14.88, 14.67], [7.78, 2.69, 1.44], [11.18, 2.03, 10.74], [3.86, 11.47, 12.73], [13.81, 10.79, 14.76], [12.52, 12.76, 8.99], [6.61, 9.86, 2.42], [14.87, 13.75, 5.97], [7.69, 10.78, 6.09], [2.56, 7.42, 5.65], [12.5, 14.48, 0.77], [1.96, 14.06, 14.35], [14.56, 14.84, 12.06], [11.85, 3.83, 6.81], [3.86, 10.11, 8.58], [11.96, 4.38, 1.96], [8.44, 0.05, 10.69], [3.58, 8.62, 1.84], [7.83, 13.7, 0.76], [13.31, 3.82, 10.52], [2.18, 5.73, 12.89], [13.21, 12.42, 3.98], [6.34, 10.43, 13.37], [9.83, 7.11, 2.42], [1.69, 13.97, 8.4], [15.01, 4.37, 4.63], [12.8, 5.95, 14.96], [6.79, 12.65, 3.06], [7.97, 3.94, 8.89], [5.29, 6.67, 0.62], [2.91, 3.07, 1.11], [13.41, 8.05, 4.23], [14.78, 1.12, 2.33], [2.25, 2.49, 9.89], [0.51, 7.11, 9.66], [10.31, 7.12, 6.67], [10.32, 11.47, 1.92], [2.89, 8.38, 12.41], [3.67, 13.59, 1.44], [4.3, 5.94, 8.99], [0.76, 10.98, 10.98], [6.17, 6.95, 5.34], [7.88, 1.05, 13.24], [11.6, 1.3, 14.14], [13.37, 1.45, 6.62], [6.2, 0.69, 9.23], [6.77, 0.41, 4.92], [9.37, 4.6, 13.61], [1.39, 10.87, 3.1], [1.31, 7.07, 1.51], [13.34, 7.6, 8.06], [10.89, 12.85, 5.48], [10.18, 12.66, 12.78], [3.43, 12.18, 5.1], [5.61, 2.89, 12.11], [2.93, 1.19, 4.99], [4.81, 13.62, 11.0], [1.09, 3.58, 7.36], [7.82, 11.79, 8.64], [4.76, 4.17, 3.79]]}}, "density": {"method": "The volume that VASP's r²SCAN+rVV10 gave after the learned potential's quench.", "known_error": "It was about 4% under the measured density in 32 chalcogenide glasses and films.", "g_per_cm3": 5.15}, "thermal_conductivity": {"method": "Calculated by the harmonic theory of Allen and Feldman, in r²SCAN+rVV10 without spin, by our plane-wave PAW DFT code. That relaxed the cell's atoms again at its volume, to 0.003 eV/Å, and found its force constants by perturbation theory, at 300 eV and Γ. They were interpolated to 4×4×4 wavevectors, with the long-ranged forces of the Born charges. A mode's diffusivity sums its couplings to the others by the heat flux, and we gave that sum's delta function a Gaussian's standard deviation of 0.3 meV, which is four spacings of the lower half of the modes. The modes have Bose–Einstein statistics, and the structure is frozen at every temperature. Anharmonicity, the long free paths of sound waves, any electrons' heat and a film's interfaces are left out.", "known_error": "It usually reads low, and it failed its check on changes. For about 35 chalcogenide glasses and films at room temperature, it gave a median of about 0.75 of the measured value, and 0.6 to 1.15 for eight in ten. Most bulk selenides read about 0.7, as did Ge₂Sb₂Te₅, the best-measured film, while one laboratory's films and two Te-rich glasses mostly read high. It followed the changes among bulk Ge–Ga–Se glasses, but among like tellurides it did worse than assuming none. Other temperatures are unchecked, and many such glasses soften or crystallise below 600 K.", "at_300_k_w_per_m_k": 0.129, "along_x_y_and_z_at_300_k_w_per_m_k": [0.119, 0.147, 0.122], "by_temperature_w_per_m_k": {"100 K": 0.122, "150 K": 0.126, "200 K": 0.128, "250 K": 0.129, "300 K": 0.129, "400 K": 0.13, "500 K": 0.13, "600 K": 0.13}}, "dielectric_response": {"method": "Perturbation theory in r²SCAN+rVV10 by our DFT code, on one shifted k-point, with the ions' part from the harmonic modes at Γ. One soft mode can dominate that part in a cell.", "known_error": "These weren't checked against measurements, and defect levels in a quenched cell's gap can inflate them. In 99 chalcogenide cells the electronic constant was a median 6% above that of a method in VASP, and the static one 9%. In this cell, the program warned that the k-points may be too few for this response.", "electronic_dielectric_constant": 14.1, "static_dielectric_constant": 22.1, "mean_born_charges_e": {"Ge": 2.27, "Se": -1.72, "Te": -0.71}}, "run_times": ["r²SCAN+rVV10 relaxation, perturbation theory with a field and Allen–Feldman sums in our DFT code (100 atoms): 3,524 s on 16 vCPUs (AMD EPYC)."]}